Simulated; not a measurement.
{"formula": "Sr3CaO4", "space_group": "Cmmm", "property": "Seebeck coefficient against doping and temperature", "of": {"carriers": "electrons"}, "method": {"name": "Boltzmann equation at a constant relaxation time, on r²SCAN's bands with spin–orbit coupling", "program": "The DFT code and BoltzTraP2 26.3.1"}, "notes": ["BoltzTraP2 interpolated the bands from 329 k-points that symmetry leaves distinct, and misses further points near the edges by about 2 meV.", "Each mass is that of one parabolic band with as many electrons and the same conductivity or Seebeck coefficient.", "The values without an axis are for grains of all orientations side by side.", "While one sign of carrier conducts, the coefficient depends on how the relaxation time changes with energy, and not on its length. The second set of values has scattering in proportion to the density of states, which in doped crystals missed measurements by more, nearly always falling short, and sometimes had the wrong sign.", "The highest power factor is sought among the dopings of 10¹⁷ to 10²¹ per cm³ that give the coefficient the carriers' own sign, and leave the Fermi level within 0.5 eV of the gap.", "Doping only moves the Fermi level in the static crystal's bands, which is crude at 10²¹ per cm³. Phonon drag and polarons are left out, and whether the crystal can be so doped or so heated isn't calculated.", "The remaining notes are on the crystal's structure and ground state.", "The gap in r²SCAN is typically 20 to 30% too narrow, by our tests."], "caution": "Some of these results are doubtful; see the notes after them.", "structure": {"cell": {"a": 7.181, "b": 10.146, "c": 3.587}, "sites": [["Sr", "2a", 0, 0, 0], ["Sr", "4f", 0.25, 0.25, 0.5], ["Ca", "2b", 0.5, 0, 0], ["O", "4h", 0.2589, 0, 0.5], ["O", "4i", 0, 0.2551, 0]], "relaxed_in": "r²SCAN", "starting_structure": "a calculated one from the Alexandria database"}, "values": {"net_doping_per_cm3": [1e+18, 1e+19, 1e+20, 1e+21], "seebeck_coefficient_microvolt_per_K": {"300 K": [-500, -308, -141, -38], "600 K": [-606, -409, -220, -74], "900 K": [-663, -465, -271, -105]}, "seebeck_coefficient_with_scattering_by_density_of_states_microvolt_per_K": {"300 K": [-404, -219, -94, -24], "600 K": [-533, -338, -166, -49], "900 K": [-600, -404, -217, -72]}, "seebeck_coefficient_by_axis_microvolt_per_K": {"a": {"300 K": [-506, -313, -143, -38], "600 K": [-609, -412, -222, -74], "900 K": [-664, -467, -272, -105]}, "b": {"300 K": [-490, -299, -138, -37], "600 K": [-601, -404, -217, -73], "900 K": [-659, -461, -268, -104]}, "c": {"300 K": [-506, -313, -143, -38], "600 K": [-609, -412, -222, -74], "900 K": [-664, -466, -272, -106]}}, "conductivity_over_relaxation_time_1e18_per_ohm_m_s": {"300 K": [0.05, 0.5, 5.0, 49], "600 K": [0.05, 0.5, 5.0, 49], "900 K": [0.049, 0.49, 4.9, 49]}, "conductivity_over_relaxation_time_by_axis_1e18_per_ohm_m_s": {"a": {"300 K": [0.046, 0.46, 4.8, 48], "600 K": [0.048, 0.48, 4.8, 48], "900 K": [0.048, 0.48, 4.8, 48]}, "b": {"300 K": [0.056, 0.55, 5.3, 50], "600 K": [0.053, 0.53, 5.2, 50], "900 K": [0.052, 0.52, 5.1, 50]}, "c": {"300 K": [0.047, 0.47, 4.8, 49], "600 K": [0.048, 0.48, 4.9, 49], "900 K": [0.048, 0.48, 4.9, 48]}}, "fermi_level_above_the_conduction_band_bottom_eV": {"300 K": [-0.07, -0.01, 0.08, 0.31], "600 K": [-0.22, -0.1, 0.04, 0.3], "900 K": [-0.38, -0.2, -0.01, 0.29]}, "conductivity_mass_in_electron_masses": {"300 K": [0.57, 0.57, 0.57, 0.57], "600 K": [0.57, 0.57, 0.57, 0.58], "900 K": [0.57, 0.57, 0.57, 0.58]}, "seebeck_mass_in_electron_masses": {"300 K": [1.1, 1.1, 1.2, 1.3], "600 K": [1.2, 1.2, 1.2, 1.3], "900 K": [1.2, 1.2, 1.2, 1.3]}, "highest_power_factor_over_relaxation_time_1e10_W_per_m_K2_s": {"300 K": 10, "600 K": 30, "900 K": 55}, "doping_at_that_power_factor_per_cm3": {"300 K": 2e+20, "600 K": 4e+20, "900 K": 7e+20}, "seebeck_coefficient_at_that_power_factor_microvolt_per_K": {"300 K": -114, "600 K": -128, "900 K": -130}, "gap_of_these_bands_eV": 3.76}, "ground_state": {"method": "r²SCAN", "program": "dft", "energy_above_hull_meV_per_atom": 27, "magnetic_order": "none"}, "notes_on_the_results": {"notes": ["The bands have a gap of 3.76 eV, against a gap of 3.78 eV without spin–orbit coupling.", "Within 0.3 eV of their bottom, the conduction bands have minima at the zone-boundary point k = (0, 1, 0.5) (one valley), at Γ (one valley, 0.03 eV higher) and at the zone-boundary point k = (0, 1, 0.5) (one valley, 0.05 eV higher). Here k is in the reciprocal axes of the conventional cell. Valleys with a barrier of under 15 meV between them count as one.", "The remaining notes are on the crystal's structure and ground state.", "Learned potentials relaxed some other structures of this formula and put them higher, and DFT didn't calculate them, so one may still be lower."], "on_the_method": {"known_error": "In our only tests with gaps over 1 eV in r²SCAN, on three oxides and TiCoSb, whose gaps reach 2.2 eV, it fell short of all 14 measured coefficients, typically by a third."}}, "run_times": {"this_property": ["r²SCAN+SOC single point with band energies, 3 runs (8 atoms, 80 k-points): from 11 s (bands at 74 k-points) to 22 s (bands at 218 k-points) on 16 vCPUs (AMD EPYC), summing to 46 s.", "BoltzTraP2, band interpolation and Boltzmann transport (8 atoms, 12 bands, 329 irreducible k-points): 9 s on 4 vCPUs (Intel Xeon).", "BoltzTraP2, band interpolation and search for valleys (8 atoms, 12 bands, 329 irreducible k-points): 3 s on 4 vCPUs (Intel Xeon).", "Together these used 13 vCPU-minutes."]}}